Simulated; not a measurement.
{"formula": "RbPaAs2", "space_group": "R-3m", "property": "orbital make-up of the electronic states", "method": {"name": "r²SCAN+rVV10, with Löwdin's projections of the states", "program": "our DFT code", "known_error": "In our tests on 61 crystals, our DFT code and VASP agreed within 0.05 eV on a centre and 1 point on a share nine times in ten, but another choice of orbitals often changes a share by 10 to 60% of itself, and typically moves a centre by 0.1 eV, or by 0.3 for an early metal's d and 0.7 for a metal's p."}, "notes": ["Our DFT code projects the states on free atoms' orbitals, made orthogonal by Löwdin's method, and our own script averages over energy, so counts and shares are approximate.", "A shell's centre is the mean energy of the middle 80% of its filled states, over all its element's atoms, and its marks are the means around their 10% and 90% points. Its count includes its share of the bonds, so a formally empty shell has one too.", "Energies are from the valence-band top, and states are counted down to −12 eV, or −17 for Rb 4p, Pa 6d, As 4s and As 4p. A shell may have gaps between its marks, so its centre is a mean and needn't be a level. Weight in a distant band can pull a mark far out, and the centre too.", "In reality the 5f states of Pa are much changed by spin–orbit coupling and by correlation, which are left out, so their figures are only a rough guide.", "The shares of the highest filled and the lowest empty state are means over any states that are degenerate with them. Those within 0.3 eV can differ, since a flatter band nearby can outweigh that state.", "The rest of the states lies in shells that aren't named, such as most elements' outer s, or in no orbital, as between the atoms. Most metals' empty p shells aren't projected on, so their neighbours' counts and shares take in part of that weight.", "The d shell of Pa is wide enough to take in part of the neighbours' states, so its weight in the filled states can be too high.", "These states are calculated without spin–orbit coupling, which would split Rb 4p.", "The remaining notes are on the crystal's structure and ground state.", "Few compounds of Pa have been made, so a missing competing phase is likelier than usual.", "The gap in r²SCAN+rVV10 is typically 20 to 30% too narrow, by our tests."], "structure": {"cell": {"a": 4.267, "c": 23.606}, "sites": [["Rb", "3a", 0, 0, 0], ["Pa", "3b", 0, 0, 0.5], ["As", "6c", 0, 0, 0.2272]], "relaxed_in": "r²SCAN+rVV10", "starting_structure": "a calculated one from the Alexandria database"}, "values": {"filled_shells": {"Rb 4p": {"electrons_per_atom": 6.0, "centre_eV": -11.08, "lower_mark_eV": -11.3, "upper_mark_eV": -10.8}, "Pa 6d": {"electrons_per_atom": 2.9, "centre_eV": null, "lower_mark_eV": null, "upper_mark_eV": -0.8}, "Pa 5f": {"electrons_per_atom": 1.6, "centre_eV": -0.5, "lower_mark_eV": -2.2, "upper_mark_eV": -0.1}, "As 4s": {"electrons_per_atom": 1.5, "centre_eV": -9.13, "lower_mark_eV": -9.9, "upper_mark_eV": -7.9}, "As 4p": {"electrons_per_atom": 3.7, "centre_eV": -1.19, "lower_mark_eV": -2.4, "upper_mark_eV": -0.2}}, "shares_within_0.3_eV_of_the_valence_band_top_percent": {"As 4p": 61, "Pa 5f": 33, "Pa 6d": 2, "the rest": 3}, "shares_within_0.3_eV_of_the_conduction_band_bottom_percent": {"Pa 5f": 89, "Pa 6d": 7, "As 4p": 2, "the rest": 2}, "shares_of_the_highest_filled_state_percent": {"As 4p": 60, "Pa 5f": 37, "the rest": 3}, "shares_of_the_lowest_empty_state_percent": {"Pa 5f": 88, "Pa 6d": 7, "the rest": 4}}, "ground_state": {"method": "r²SCAN+rVV10", "program": "our DFT code", "energy_above_hull_meV_per_atom": 0, "magnetic_order": "none"}, "notes_on_the_results": {"notes": ["Part of Pa 6d lies far down, among the s bands, which pull its lower mark down to −9.3 eV, and can pull its centre too, which comes out at −2.65 eV, so neither is given as a value.", "The highest energy at which Rb 4p holds most of the states is −10.92 eV, and the next band begins 0.55 eV above that."]}, "run_times": {"this_property": ["Our DFT code, r²SCAN+rVV10 single point with density of states (4 atoms, 7×7×7 k-mesh, 15×15×15 k-mesh for the density of states): 10 s on 16 vCPUs (AMD EPYC)."]}}